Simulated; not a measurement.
{"formula": "InSb2Se", "space_group": "C2/m", "property": "Seebeck coefficient against doping and temperature", "of": {"carriers": "electrons"}, "method": {"name": "Boltzmann equation at a constant relaxation time, on r²SCAN's bands with spin–orbit coupling and without rVV10", "program": "The DFT code and BoltzTraP2 26.3.1", "known_error": "In our tests on six undoped semimetals at 300 K, it had the wrong sign in four, and missed the measured coefficients by 9 to 177 μV/K. In later tests with the DFT code on ScAs and WSi₂, whose bands overlap by over 1 eV, it had the right signs, and missed their small coefficients by up to 7 μV/K. In our tests on 18 doped crystals with gaps under 1 eV in r²SCAN, it missed 76 measured coefficients by 24 μV/K in the median, and nine in ten by under 100. Our checks add no k-points between the lines that a note describes, so a value can occasionally be off by several times what they show, above all where many bands cross near an edge, as in a supercell."}, "notes": ["Each mass is that of one parabolic band with as many electrons and the same conductivity or Seebeck coefficient. Those are of the electrons alone, and count the undoped crystal's own among them.", "The values without an axis are for grains of all orientations side by side. In so low a symmetry the axes are the conductivity's principal ones, which are found anew at each doping and temperature.", "While one sign of carrier conducts, the coefficient depends on how the relaxation time changes with energy, and not on its length. The second set of values has scattering in proportion to the density of states, which in doped crystals missed measurements by more, nearly always falling short, and sometimes had the wrong sign. Among undoped semimetals it had the measured sign in CoSi, NbP, NbAs, TaAs and ScAs, but on r²SCAN's bands not in Fe₂VAl.", "Doping only moves the Fermi level in the static crystal's bands, which is crude at 10²¹ per cm³. Phonon drag and polarons are left out, and whether the crystal can be so doped or so heated isn't calculated."], "caution": "Some of these results are doubtful; see the notes after them.", "structure": {"cell": {"a": 14.189, "b": 4.156, "c": 9.958, "beta": 121.7}, "sites": [["In", "4i", 0.1272, 0, 0.3783], ["Sb", "4i", 0.1038, 0, 0.8518], ["Sb", "4i", 0.3851, 0, 0.9432], ["Se", "4i", 0.3334, 0, 0.4295]], "relaxed_in": "r²SCAN+rVV10", "starting_structure": "a calculated one from the Alexandria database"}, "values": {"net_doping_per_cm3": [1e+18, 1e+19, 1e+20, 1e+21], "seebeck_coefficient_microvolt_per_K": {"300 K": [17, -48, -84, -40], "600 K": [14, -12, -135, -72], "900 K": [14, 3, -92, -97]}, "seebeck_coefficient_with_scattering_by_density_of_states_microvolt_per_K": {"300 K": [-43, -54, 11, -51], "600 K": [-5, -11, -15, -58], "900 K": [26, 23, -1, -58]}, "seebeck_coefficient_by_axis_microvolt_per_K": {"best conducting": {"300 K": [36, -37, -80, -45], "600 K": [31, 6, -133, -77], "900 K": [24, 13, -85, -99]}, "second": {"300 K": [-61, -98, -94, -30], "600 K": [-45, -71, -150, -67], "900 K": [-11, -24, -116, -98]}, "third": {"300 K": [2, -48, -86, -22], "600 K": [-17, -36, -128, -51], "900 K": [-16, -25, -95, -78]}}, "conductivity_over_relaxation_time_1e18_per_ohm_m_s": {"300 K": [1.5, 1.6, 6.6, 37], "600 K": [3.9, 3.9, 6.3, 36], "900 K": [7.4, 7.3, 8.2, 35]}, "conductivity_over_relaxation_time_by_axis_1e18_per_ohm_m_s": {"best conducting": {"300 K": [3.3, 3.4, 13, 78], "600 K": [8.4, 8.3, 13, 76], "900 K": [16, 16, 17, 74]}, "second": {"300 K": [0.65, 0.82, 3.9, 20], "600 K": [1.7, 1.8, 3.6, 19], "900 K": [3.5, 3.5, 4.3, 19]}, "third": {"300 K": [0.6, 0.66, 2.7, 13], "600 K": [1.5, 1.5, 2.5, 12], "900 K": [2.6, 2.6, 3.0, 11]}}, "undoped_seebeck_coefficient_microvolt_per_K": {"300 K": 25, "600 K": 17, "900 K": 15}, "undoped_seebeck_coefficient_with_scattering_by_density_of_states_microvolt_per_K": {"300 K": -41, "600 K": -4, "900 K": 26}, "undoped_seebeck_coefficient_by_axis_microvolt_per_K": {"best conducting": {"300 K": 44, "600 K": 34, "900 K": 25}, "second": {"300 K": -55, "600 K": -42, "900 K": -10}, "third": {"300 K": 8, "600 K": -14, "900 K": -15}}, "undoped_conductivity_over_relaxation_time_1e18_per_ohm_m_s": {"300 K": 1.5, "600 K": 3.9, "900 K": 7.4}, "undoped_conductivity_over_relaxation_time_by_axis_1e18_per_ohm_m_s": {"best conducting": {"300 K": 3.3, "600 K": 8.5, "900 K": 16}, "second": {"300 K": 0.64, "600 K": 1.7, "900 K": 3.5}, "third": {"300 K": 0.6, "600 K": 1.5, "900 K": 2.6}}, "undoped_carriers_of_each_sign_per_cm3": {"300 K": 8.8e+18, "600 K": 2.8e+19, "900 K": 6.5e+19}, "fermi_level_above_the_conduction_band_bottom_eV": {"300 K": [0.03, 0.05, 0.17, 0.34], "600 K": [0.03, 0.04, 0.13, 0.34], "900 K": [0.02, 0.03, 0.09, 0.33]}, "conductivity_mass_in_electron_masses": {"300 K": [0.3, 0.31, 0.43, 0.77], "600 K": [0.42, 0.43, 0.51, 0.79], "900 K": [0.56, 0.57, 0.6, 0.81]}, "seebeck_mass_in_electron_masses": {"300 K": [0.35, 0.36, 0.64, 1.3], "600 K": [0.6, 0.62, 0.83, 1.3], "900 K": [0.9, 0.91, 0.99, 1.2]}, "highest_power_factor_over_relaxation_time_1e10_W_per_m_K2_s": {"300 K": 11, "600 K": 25, "900 K": 35}, "doping_at_that_power_factor_per_cm3": {"300 K": 4e+20, "600 K": 5e+20, "900 K": 7e+20}, "seebeck_coefficient_at_that_power_factor_microvolt_per_K": {"300 K": -78, "600 K": -113, "900 K": -120}, "overlap_of_these_bands_eV": 0.01}, "ground_state": {"method": "r²SCAN+rVV10", "program": "dft", "energy_above_hull_meV_per_atom": 63, "magnetic_order": "none"}, "notes_on_the_results": {"notes": ["The undoped crystal's own electrons and holes change the coefficient by 10 μV/K or more up to 10¹⁹ per cm³ at 300 K, up to 10²⁰ at 600 K and up to 10²⁰ at 900 K, and the second set's often at heavier doping and lower temperature too. Those values, of which some even have their sign reversed, hang on the overlap, and on giving electrons and holes the same relaxation time. r²SCAN can close a real gap. HSE06 gives these bands a gap of 0.17 eV.", "The bands have an overlap of 0.01 eV, against a gap or overlap of under 0.05 eV without spin–orbit coupling. A narrow gap or an overlap can change much with the method, and these results with it.", "Within 0.3 eV of their bottom, the conduction bands have minima at the zone-boundary point k = (1, 0, −0.5) (one valley), at a point near k = (0.86, 0.2, −0.12) (2 valleys, 0.23 eV higher), at a point near k = (0.87, 0.2, −0.14) (2 valleys, 0.23 eV higher) and at a point near k = (0.98, 0.31, −0.48) (2 valleys, 0.25 eV higher). Here k is in the reciprocal axes of the conventional cell. Valleys with a barrier of under 15 meV between them count as one. Where two bands cross, the interpolation can make the crossing look like a valley.", "The sums count the calculated bands' states within 1.2 eV of the band edges, with BoltzTraP2's limit on the Fermi function's argument (fd._FD_XMAX) set to 60. For the second set, our script finds the mean squared velocity at each energy in bins of 0.005 meV, on up to eight randomly shifted k-meshes.", "BoltzTraP2 interpolated the bands from 3,065 k-points that symmetry leaves distinct, and misses further points near the edges by about 1 meV. The crystal's lattice planes lie up to 8.5 Å apart, so each k-point near a band edge was put on a line of 16 across the zone, at right angles to those planes. As a check, the sums were repeated with lines of half as many, and with a Fourier series that is smoother from one line to the next, and on a coarser mesh of the interpolated bands, each time with other random shifts. That changes the given tables of Seebeck coefficients and conductivities by 1% or less, with a coefficient's size taken as at least 86 μV/K and at most 500.", "If the real crystal has a gap, even HSE06 may leave it too narrow or closed, since the structure was relaxed without one, which can move the bonds that set it.", "The undoped values hang on the overlap, and the coefficient above all on the assumption that electrons and holes have the same relaxation time. At 300 and 600 K the two sets disagree even in its sign, so the bands alone don't settle it.", "The highest power factor is sought among the dopings of 10¹⁷ to 10²¹ per cm³ that give the coefficient the carriers' own sign, and leave the Fermi level within 0.5 eV of the overlap. At 300 K its coefficient is under 100 μV/K in size, so the carriers' own conduction of heat would leave a poor thermoelectric.", "The remaining notes are on the crystal's structure and ground state.", "The crystal's relaxation moved far from the starting structure.", "The crystal's relaxation began in space group P-1 with 8 atoms in the primitive cell, and ended within 0.03 Å of the higher symmetry of space group C2/m.", "The ground state's bands, in r²SCAN+rVV10, touch or overlap only slightly, and that functional can close a real gap."]}, "run_times": {"this_property": ["r²SCAN single point (8 atoms, 48 k-points): 10 s on 4 vCPUs (AMD EPYC).", "r²SCAN single point (8 atoms, 420 k-points): 15 s on 16 vCPUs (AMD EPYC).", "r²SCAN single point with band energies (8 atoms, 108 k-points, bands at 288 k-points): 17 s on 16 vCPUs (AMD EPYC).", "r²SCAN single point with band energies, 2 runs (8 atoms, 108 k-points): 16 s (bands at 15 k-points) and 20 s (bands at 29 k-points) on 4 vCPUs (AMD EPYC).", "r²SCAN+SOC single point with band energies, 3 runs (8 atoms, 84 k-points): from 26 s (bands at 82 k-points) to 57 s (bands at 270 k-points) on 16 vCPUs (AMD EPYC), summing to 2.1 min.", "r²SCAN+SOC single point with band energies, 10 runs (8 atoms, 84 k-points): from 45 s to 3.4 min (both of those: bands at 246 k-points) on 16 vCPUs (Intel Xeon), summing to 17 min.", "BoltzTraP2, band interpolation and Boltzmann transport, 4 runs (8 atoms, 6 bands): from 24 s (1,541 irreducible k-points) to 83 s (3,065 irreducible k-points) on 4 vCPUs (Intel Xeon), summing to 3.8 min.", "BoltzTraP2, band interpolation and search for valleys (8 atoms, 6 bands, 612 irreducible k-points): 4 s on 4 vCPUs (AMD EPYC).", "Together these used 5.5 vCPU-hours."]}}